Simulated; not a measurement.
{"formula": "BaAg2PdF6", "space_group": "C2/m", "property": "point defect", "of": {"defect": "Gd on Ag's site"}, "method": {"name": "r²SCAN supercell at one k-point, searched from several starting structures in PBEsol, corrected for its size, and set against HSE06's band edges, with the 4f electrons of Gd held in the core, as many as Gd³⁺ has", "program": "VASP 6.6.1, with our DFT code for the band edges and the permittivity, and pydefect 0.10.1 for the correction", "known_error": "This sort of defect wasn't checked systematically, but donors' levels deeper than 0.1 eV were 0.4 eV from measured ones on average, and anion vacancies' 0.6 eV; any level at which the 4f shell of Gd gains or loses an electron is missing, and so is any charge that needs one; formation energies were 0.5 eV off for Schottky and Frenkel pairs, nearly all in halides, and a like calculation of neutral oxygen vacancies was 0.8 eV off."}, "notes": ["Charges from +2 to −2 were calculated, in a supercell of 60 atoms whose images lie 9.9 Å apart. There, at one mean-value k-point, away from Γ, VASP relaxed 21 defect structures with PBEsol, and then, with r²SCAN, the best at each charge that the defect held. A relaxation stops, often at its first step in the second functional, once it is predicted to gain under 4 meV more in the first or 8 meV in the second, and that gain is counted. One that runs out of steps may have up to 50 meV left. The size correction (after Kumagai and Oba) uses a static permittivity of 6.7 to 9.4 by axis.", "Each charge's spin was chosen at a k-point that splits degenerate levels, and in PBEsol unless another came close there, so a higher one may be the true one. Only the nearest neighbours are listed, so longer bonds may be left out.", "The remaining notes are on the crystal's structure and ground state.", "r²SCAN puts Cu's and Ag's filled d levels too high, so such a compound's gap is typically 1 to 2 eV too narrow, and can close."], "caution": "Some of these results are doubtful; see the notes after them.", "structure": {"cell": {"a": 9.145, "b": 5.772, "c": 6.689, "beta": 114.13}, "sites": [["Ag", "4i", 0.213, 0, 0.6998], ["Ba", "2a", 0, 0, 0], ["Pd", "2d", 0, 0.5, 0.5], ["F", "4e", 0.25, 0.25, 0], ["F", "8j", 0.0815, 0.2552, 0.3659]], "relaxed_in": "r²SCAN", "starting_structure": "a calculated one from the Alexandria database"}, "values": {"stable_charges": null, "transition_levels": null, "formation_energy_with_fermi_level_at_valence_band_top_eV": null, "formation_energy_with_fermi_level_in_mid_gap_eV": null}, "ground_state": {"method": "r²SCAN", "program": "our DFT code", "energy_above_hull_meV_per_atom": 66, "magnetic_order": "none"}, "notes_on_the_results": {"notes": ["The band edges are HSE06's, by our DFT code, 3.3 eV apart. Aligned by the mean electrostatic potential, HSE06's valence-band top lies 0.98 eV below r²SCAN's, and its conduction-band bottom 0.90 eV above r²SCAN's, whose gap is 1.41 eV with the supercell's settings. Unless it is said below, a deep level stays put while those edges move, so its depth changes by that edge's shift.", "The defect's levels aren't settled, since at a charge of −2 the whole cell rearranged. Started from the same rearrangement, the perfect supercell gains nothing that matters in PBEsol, so the rearrangement is the defect's own, and reaches too far for this cell.", "The study goes on without counting those runs of the defect, so none of the numbers below is settled. That leaves no calculated state at a charge of −2, though one there may be stable. It may lie far lower, so any formation energy below may be far too high, and any charge beyond those that were calculated is a guess. As the Fermi level rises through the gap, the defect's charge goes from +2 to +1, then 0, then −1. (+2/+1) lies 1.17 eV above the valence-band top and 2.12 eV below the conduction-band bottom. (+1/0) lies 1.73 eV above the valence-band top and 1.56 eV below the conduction-band bottom. (0/−1) lies 1.92 eV above the valence-band top and 1.37 eV below the conduction-band bottom.", "At a charge of +2, it has 8 F at 2.17 to 2.50 Å, where Ag had 6 F at 2.38 to 2.53 Å. At a charge of +1, with one unpaired electron and 83% of the atoms' spin on one Pd, it has 8 F at 2.16 to 2.58 Å, where Ag had 6 F at 2.38 to 2.53 Å. At a charge of 0, with two unpaired electrons and 84% of the atoms' spin on three Pd, it has 8 F at 2.20 to 2.50 Å, where Ag had 6 F at 2.38 to 2.53 Å. At a charge of −1, with one unpaired electron and 84% of the atoms' spin on three Pd, it has 8 F at 2.22 to 2.51 Å, where Ag had 6 F at 2.38 to 2.53 Å, and lies 0.3 Å off the site.", "Formation energy, not settled: 2.76 eV with the Fermi level in mid-gap (−0.06 eV at the valence-band top and 1.47 eV at the conduction-band bottom), under the conditions of growth that favour the defect most, with chemical potentials, counted from the elements at 0 K, of −11.75 eV for Gd and −0.31 eV for Ag, in equilibrium with solid AgF from our own calculations, solid Ag₂PdF₄ (structure by analogy), solid Ba₂PdF₆ from the Materials Project, solid Ag₅F₄ from our own calculations and solid BaGdF₅ (structure by analogy). Where the energy is below zero, the defect would form until it had moved the Fermi level. These energies put the crystal 66 meV per atom above its competing phases of other formulas, so it is taken as level with them, which narrows the chemical potentials' range or fixes them.", "At a charge of 0 the defect can capture a hole from the valence-band top, which frees 1.73 eV. Its luminescence isn't settled, since its levels aren't, so these numbers are only for information. The atoms then move, by 6.6 amu^½ Å in mass-weighted distance, and give 0.89 eV to phonons, so the emission peaks at 0.84 eV. Of that relaxation, 0.36 eV is the correction for the cell's size, mostly for the ions' polarisation beyond it. The motion and its forces are only those within the cell. By the forces that set off that motion, the phonons' mean energy is 42 meV, and so the Huang–Rhys factor is 21. That makes the band 0.46 eV wide at half its height in the cold, and 0.56 eV at 300 K. The two states' parabolas cross 0.20 eV up, which is the classical barrier to capture without light. Any error in HSE06's gap passes into these energies.", "At a charge of −2 at least one starting structure didn't settle, or rearranged the whole cell, and is left out. The spin isn't settled, since with three unpaired electrons the charge of −1 lies only about 0.03 eV higher than with one. The 4f electrons of Gd are held in the core, so any band edge, level or trapping that they would bring is left out.", "These further numbers aren't settled. A state at a charge of −2 isn't counted, since the whole cell rearranged. If it is counted, then by r²SCAN's own states, at +2, +1, 0, −1 and −2, the uncounted state at a charge of −2 misses being stable by 2.16 eV. A carrier in a wide orbital is counted from its band edge there, and moves with it from r²SCAN to HSE06. The energy of so spread an electron depends on the cell. At its one k-point, the perfect crystal's lowest empty level lies 0.00 eV above the conduction-band bottom."]}, "run_times": {"this_property": ["Our DFT code, r²SCAN single point (10 atoms, 60 k-points): 12 s on 4 vCPUs (Intel Xeon).", "Our DFT code, HSE06 single point with band energies (10 atoms, 60 k-points, bands at 3 k-points): 2.1 min on 16 vCPUs (Intel Xeon).", "Our DFT code, r²SCAN single point with band energies (10 atoms, 144 k-points, bands at 4 k-points): 13 s on 4 vCPUs (Intel Xeon).", "Our DFT code, r²SCAN DFPT Γ-point phonons, permittivity and Born charges with their ground state (10 atoms, 96 k-points, further k-points of its own for the field's response): 77 s on 16 vCPUs (Intel Xeon).", "pydefect, finite-size charge corrections, 22 runs: 1 to 3 s each on 4 vCPUs, summing to 49 s.", "Its runs, timed or not, include those on the perfect crystal, and any on an element, but not those behind its hull of competing phases."]}}